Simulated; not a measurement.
{"formula": "TiTaC", "space_group": "P3m1", "property": "magnetic ground state among collinear orders", "method": {"name": "r²SCAN", "program": "dft", "known_error": "On metals with no moment on V to Ni or in an f shell in our tests, it told rightly whether a magnet has a net moment or is an antiferromagnet in 4 of 7, gave moments to 7 of 18 that have no magnetic order, and made weak magnets' moments several times too large. Its competing phases and elements may have used one too. Put on one zero, their energies agreed within 0.13 meV per atom in nine of ten, but about one magnetic run in fifty ended in another state."}, "notes": ["The moments are spins alone, and a site's is that within a sphere whose radius is about 0.4 of its atom's shortest bond.", "The values with spin–orbit coupling rest on a further run, with no atom moved and the spins started along c. All the others leave it out."], "caution": "Some of these results are doubtful; see the notes after them.", "structure": {"cell": {"a": 3.074, "c": 4.918}, "sites": [["Ti", "1a", 0, 0, 0], ["Ta", "1b", "1/3", "2/3", 0.4974], ["C", "1c", "2/3", "1/3", 0.2412]], "relaxed_in": "r²SCAN", "starting_structure": "a calculated one from the Alexandria database"}, "values": {"magnetic_order": "ferromagnetic", "kind_of_order_is_decided_in_this_method": false, "net_moment_μB_per_formula_unit": 0.51, "magnetisation_T": 0.15, "site_moments_μB": {"Ti": 0.14, "Ta": 0.06}, "spin_polarisation_at_fermi_level_percent": -36, "with_spin_orbit": {"net_spin_moment_μB_per_formula_unit": 0.45}, "without_it_on_the_same_k_points": {"net_spin_moment_μB_per_formula_unit": 0.5}, "list_of_orders": [{"order": "parallel spins", "energy_meV_per_magnetic_atom": 0}, {"order": "no moments", "energy_meV_per_magnetic_atom": 7.7}]}, "ground_state": {"method": "r²SCAN", "program": "dft", "energy_above_hull_meV_per_atom": 51}, "notes_on_the_results": {"notes": ["By their coarse meshes of k-points, the list's energies can be several meV off.", "The polarisation is averaged over about 0.1 eV, and is negative since it favours the minority spin.", "The magnetic order is undecided, since a rougher run with opposed spins, which are slight within the atomic spheres, ended near or below parallel spins and wasn't followed up. The values are for the lowest of the other states. DFT often gives a metal weak moments that the real one lacks, so this one's may not be real.", "No state is clearly lower than this one, of those found from five collinear starts. The list's distances and energies, per Ti, are from rougher runs with fewer k-points, on the structure relaxed from parallel spins. With the two compared states relaxed and with the full k-points, the best other state lies 9.5 meV per Ti higher. Most of the moment lies outside the spheres of the atoms that count as magnetic, so these energies aren't couplings between those atoms' spins. One rougher run, whose opposed spins are slight within the atomic spheres, ended 3.4 meV per Ti above parallel spins, and isn't counted among the other states. So their lead may be smaller."]}}